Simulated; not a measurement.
{"formula": "C12H9NO3S2", "space_group": "P-1", "property": "orbital make-up of the electronic states", "method": {"name": "r²SCAN+rVV10, with Löwdin's projections of the states", "program": "our DFT code", "known_error": "In our tests on 61 crystals, our DFT code and VASP agreed within 0.05 eV on a centre and 1 point on a share nine times in ten, but another choice of orbitals often changes a share by 10 to 60% of itself, and typically moves a centre by 0.1 eV, or by 0.3 for an early metal's d and 0.7 for a metal's p."}, "notes": ["Our DFT code projects the states on free atoms' orbitals, made orthogonal by Löwdin's method, and our own script averages over energy, so counts and shares are approximate.", "A shell's centre is the mean energy of the middle 80% of its filled states, over all its element's atoms, and its marks are the means around their 10% and 90% points. Its count includes its share of the bonds, so a formally empty shell has one too.", "What a shell has below the lowest energy that is counted, as in the 2s bands of N, O and F, is left out, so its count can be short.", "Energies are from the valence-band top, and states are counted down to −12 eV. A shell may have gaps between its marks, so its centre is a mean and needn't be a level. Weight in a distant band can pull a mark far out, and the centre too.", "The shares of the highest filled and the lowest empty state are means over any states that are degenerate with them. Those within 0.3 eV can differ, since a flatter band nearby can outweigh that state.", "The rest of the states lies in shells that aren't named, such as most elements' outer s, or in no orbital, as between the atoms.", "The remaining notes are on the crystal's structure and ground state.", "In a crystal of molecules, the gap in r²SCAN+rVV10 was typically 35 to 45% narrower than by G₀W₀ in our tests."], "values": {"filled_shells": {"C 2p": {"electrons_per_atom": 2.6, "centre_eV": -5.8, "lower_mark_eV": -9.8, "upper_mark_eV": -1.6}, "H 1s": {"electrons_per_atom": 0.6, "centre_eV": -6.16, "lower_mark_eV": -9.7, "upper_mark_eV": -3.4}, "O 2p": {"electrons_per_atom": 4.1, "centre_eV": -5.31, "lower_mark_eV": -9.0, "upper_mark_eV": -1.7}, "N 2p": {"electrons_per_atom": 3.5, "centre_eV": -4.1, "lower_mark_eV": -5.3, "upper_mark_eV": -2.3}, "S 3p": {"electrons_per_atom": 3.7, "centre_eV": -4.08, "lower_mark_eV": -7.4, "upper_mark_eV": -0.9}}, "shares_within_0.3_eV_of_the_valence_band_top_percent": {"C 2p": 75, "O 2p": 12, "S 3p": 9, "N 2p": 2, "H 1s": 1, "the rest": 2}, "shares_within_0.3_eV_of_the_conduction_band_bottom_percent": {"C 2p": 65, "S 3p": 16, "N 2p": 10, "O 2p": 4, "the rest": 4}, "shares_of_the_highest_filled_state_percent": {"C 2p": 77, "O 2p": 11, "S 3p": 7, "N 2p": 2, "H 1s": 1, "the rest": 2}, "shares_of_the_lowest_empty_state_percent": {"C 2p": 66, "S 3p": 14, "N 2p": 12, "O 2p": 3, "the rest": 4}}, "structure": {"cell": {"a": 7.349, "b": 7.839, "c": 10.159, "alpha": 81.2, "beta": 72.7, "gamma": 87.57}, "sites": [["C", "2i", -0.0065, 0.3263, 0.2743], ["C", "2i", 0.0323, 0.9624, 0.745], ["C", "2i", 0.0854, 0.8383, 0.66], ["C", "2i", 0.1113, 0.326, 0.1393], ["C", "2i", 0.188, 0.7287, 0.4524], ["C", "2i", 0.2034, 0.556, 0.5362], ["C", "2i", 0.2112, 0.4682, 0.0441], ["C", "2i", 0.3164, 0.4733, 0.9042], ["C", "2i", 0.3417, 0.3357, 0.8271], ["C", "2i", 0.3549, 0.759, 0.9303], ["C", "2i", 0.3976, 0.6397, 0.8407], ["C", "2i", 0.4279, 0.1693, 0.3543], ["H", "2i", 0.0519, 0.7401, 0.4285], ["H", "2i", 0.0797, 0.0947, 0.7249], ["H", "2i", 0.1947, 0.4521, 0.4786], ["H", "2i", 0.3047, 0.7474, 0.3561], ["H", "2i", 0.336, 0.5464, 0.5645], ["H", "2i", 0.3203, 0.1352, 0.3082], ["H", "2i", 0.365, 0.1732, 0.465], ["H", "2i", 0.3926, 0.894, 0.9095], ["H", "2i", 0.457, 0.925, 0.6611], ["O", "2i", 0.0452, 0.5305, 0.6634], ["O", "2i", 0.2029, 0.8658, 0.5278], ["O", "2i", 0.5002, 0.6601, 0.7058], ["N", "2i", 0.3669, 0.2264, 0.7583], ["S", "2i", 0.1174, 0.1191, 0.096], ["S", "2i", 0.2155, 0.6694, 0.0924]], "relaxed_in": "r²SCAN+rVV10", "starting_structure": "a measured one from the Crystallography Open Database"}, "ground_state": {"method": "r²SCAN+rVV10", "program": "our DFT code", "energy_above_hull_meV_per_atom": 326, "magnetic_order": "none"}, "notes_on_the_results": {"notes": ["The remaining notes are on the crystal's structure and ground state.", "Its volume ends 7% smaller than in the measured structure from which it began. The calculation leaves out thermal and zero-point expansion."]}, "run_times": {"this_property": ["Our DFT code, r²SCAN+rVV10 single point with density of states (54 atoms, 48 k-points, 336-point k-mesh for the density of states): 1.8 min on 16 vCPUs (AMD EPYC)."]}}